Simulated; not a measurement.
{"formula": "ScTa3Mn8", "space_group": "Cm", "property": "magnetic moments under pressure", "method": {"name": "r²SCAN, from cells of slightly less and more volume with the shape and atoms relaxed, at 0 K", "program": "dft", "known_error": "In our tests of r²SCAN on three strongly magnetic metals, the net moment's fall with pressure was within 12% of the measured one in two of them, but three times too small in YFe₂, and in 29 crystals whose d ln m/d ln V was 1 or more, another meta-GGA found no magnetic order in half, and typically differed by a factor of two in the rest."}, "notes": ["r²SCAN can give V, Cr or Mn moments that are too large, or that the real metal lacks, and may then make it far too soft. In one test, on ten metals in which a third or more of the atoms were of those elements and had at least 1 μB, three bulk moduli were 24 to 43% below the measured ones, and the rest within 18%.", "The values leave out spin–orbit coupling.", "The remaining notes are on the crystal's structure and ground state.", "r²SCAN can give a metal moments that are too large, or that the real one lacks, and can choose the wrong order.", "r²SCAN's large moments on Mn made several metals' volumes over 5% too large in our tests."], "caution": "The crystal's structure or ground state is in some doubt; see the notes after the results.", "structure": {"cell": {"a": 8.526, "b": 5.071, "c": 8.171, "beta": 90.12}, "sites": [["Sc", "2a", 0, 0, 0], ["Ta", "2a", 0.0036, 0, 0.6233], ["Ta", "2a", 0.3315, 0, 0.499], ["Ta", "2a", 0.3335, 0, 0.1341], ["Mn", "2a", 0.4741, 0, 0.8131], ["Mn", "2a", 0.6629, 0, 0.5688], ["Mn", "2a", 0.6712, 0, 0.0621], ["Mn", "2a", 0.8249, 0, 0.3218], ["Mn", "4b", 0.0682, 0.2469, 0.3165], ["Mn", "4b", 0.2371, 0.2469, 0.8102]], "relaxed_in": "r²SCAN", "starting_structure": "a guess, made by putting other elements into another crystal's structure, and relaxing or resizing it with learned potentials"}, "values": {"log_moment_slope_with_log_volume": 1.97, "hydrostatic_bulk_modulus_GPa": 93.3}, "ground_state": {"method": "r²SCAN", "program": "dft", "energy_above_hull_meV_per_atom": 46, "magnetic_order": "ferrimagnetic", "kind_of_order_is_decided_in_this_method": false}, "notes_on_the_results": {"notes": ["With 2% less and more volume (steps of 0.02 in ln V), and the shape and atoms relaxed, in the same magnetic order, the pressure changes by +1.85 and −1.88 GPa, which is a bulk modulus of 93.3 GPa. Each 1% of volume changes a by 0.31%, b by 0.36% and c by 0.33%, and the angles too.", "The integral of the spin density's size, which is 2.20 μB per atom, changes by −4.19% when squeezed and by +3.69% when stretched, so d ln m/d ln V is 1.97. The net moment changes by −0.124 and +0.129 μB per formula unit.", "The remaining notes are on the crystal's structure and ground state.", "The crystal's relaxation began in space group P3m1 with 12 atoms in the primitive cell, and didn't keep that symmetry.", "Another structure of this formula, one built by analogy with a form of ScNb₃Mn₈, in space group Cm too but with its atoms arranged differently, lies 29 meV per atom below the crystal.", "The magnetic order is undecided, since the runs disagree on how the lowest states rank.", "Against the structure on which the magnetic orders were first compared, the lowest one's relaxation strains the crystal by up to 3.5% and shifts atoms by up to 0.14 Å."]}, "run_times": {"this_property": ["r²SCAN relaxation in a fixed cell, 9 runs (12 atoms, 500 k-points, spin-polarised): from 79 s (4 steps) to 4.9 min (7 steps) on 16 vCPUs, summing to 23 min."]}}